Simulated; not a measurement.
{"formula": "CsCuZrSe3", "space_group": "Cmcm", "property": "effective masses", "method": {"name": "r²SCAN+rVV10 without spin–orbit coupling or phonons, as the bare bands' conductivity masses, averaged over each edge's carriers at 300 K", "program": "The DFT code and BoltzTraP2 26.3.1"}, "notes": ["A carrier's mass is the harmonic mean over directions.", "The distance to the next band is the least at one k-point, among the states within 0.1 eV of the edge.", "The remaining notes are on the crystal's structure and ground state.", "r²SCAN+rVV10 puts Cu's and Ag's filled d levels too high, so such a compound's gap is typically 0.6 to 1.1 eV too narrow, and can close."], "caution": "Some of these results are doubtful; see the notes after them.", "values": {"electron_mass_mₑ": 0.7, "electron_masses_by_direction_mₑ": {"along a": 0.25, "along b": 6.7, "along c": 9.5}, "electron_density_of_states_mass_mₑ": 1.9, "effective_density_of_conduction_states_at_300_K_per_cm3": 6.7e+19, "conduction_bottom_at": "Γ", "distance_to_the_next_conduction_band_eV": 0.0, "hole_mass_mₑ": 0.47, "hole_masses_by_direction_mₑ": {"along a": 0.22, "along c": 0.61, "along b": 9.1}, "hole_density_of_states_mass_mₑ": 0.86, "effective_density_of_valence_states_at_300_K_per_cm3": 2e+19, "valence_top_at": "Γ", "distance_to_the_next_valence_band_eV": 0.23}, "structure": {"cell": {"a": 3.902, "b": 15.871, "c": 10.21}, "sites": [["Cs", "4c", 0, 0.2556, 0.25], ["Cu", "4c", 0, 0.534, 0.25], ["Zr", "4a", 0, 0, 0], ["Se", "4c", 0, 0.9418, 0.25], ["Se", "8f", 0, 0.3854, 0.5511]], "relaxed_in": "r²SCAN+rVV10", "starting_structure": "a measured one from the Crystallography Open Database"}, "ground_state": {"method": "r²SCAN+rVV10", "program": "dft", "energy_above_hull_meV_per_atom": 0, "magnetic_order": "none"}, "notes_on_the_results": {"notes": ["The gap of these bands, 0.50 eV, is well under HSE06's with spin–orbit coupling, 0.97, so a light band's mass is probably too light."], "on_the_method": {"known_error": "These bands' gap is far from HSE06's, which our tests don't cover, and a light band's mass can then be off by a factor of two or more."}}, "run_times": {"this_property": ["r²SCAN+rVV10 single point with band energies, 6 runs (12 atoms, 80 k-points): from 13 s (bands at 48 k-points) to 25 s (bands at 248 k-points) on 16 vCPUs, summing to 2.0 min.", "BoltzTraP2, band interpolation and Boltzmann transport (12 atoms, 4 bands, 640 irreducible k-points): 23 s on 4 vCPUs (AMD EPYC).", "Together these used 34 vCPU-minutes."]}}